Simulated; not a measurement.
{"material": "amorphous Ta₀.₉La₀.₁O₂.₄ on monolayer MoS₂", "family": "amorphous insulators on monolayer channels", "design": {"channel": "MoS2", "host": "Ta", "guest": "La", "share": 0.1, "nitrogen": 0}, "what": "one cell of amorphous Ta₀.₉La₀.₁O₂.₄", "formula": "La3Ta27O72", "method": "Quenched from the melt with the learned potential PET-MAD, which also gave the vibrations, and relaxed with its cell in r²SCAN (our DFT code). The gap with vibrations is from one snapshot, so its difference from the gap at rest is noisy. A gap is at Γ. It passes over one filled level for every 20 anions, and up to as many empty ones that are spread over fewer than ten atoms. The optical permittivity is from r²SCAN in VASP.", "check_against_measurements": {"summary": "This method failed its check, against 20 barriers for holes by photoemission on MoS₂ and WS₂ of one or more layers. A change of insulator was 1.31 eV off (root mean square), where 0.5 was allowed and predicting no change gives 1.28. The values were 1.0 eV off, and the worst, one each of TiO₂ and ZnO, 2.5 eV. Three changes of channel on silica were 0.95 eV off, against 0.57. Six conduction edges by internal photoemission were from 0.4 eV too low to 1.4 eV too high. These figures are from before hydrogen was tethered to the anions in the melt. The channel's gap, which the barrier for electrons subtracts, is unchecked, as are the density, the permittivity and the bonds.", "properties": {}}, "caveats": ["By our own rule, a cell is partly crystallised if its cations' strongest Bragg peak is over half a perfect crystal's. Glassy ones have 0.15 to 0.4 of it, and some lie between.", "The hybrid's gaps of these glasses can miss those of real films by about 2 eV either way. Silica's is 9.9 eV against a measured 8.9 (Afanas'ev and Stesmans, 2000)."], "quench_ps": 14.1, "partly_crystallised": false, "density_g_cm3": 7.351, "optical_permittivity_zz": 4.303, "gap_ev": {"r2scan": 3.959, "hse06": 5.014, "dielectric_dependent_pbe0": 5.62, "dielectric_dependent_pbe0_with_vibrations": 5.454}, "cations": {"La": {"anions_around": 8.333, "median_bond_angstrom": 2.576}, "Ta": {"anions_around": 5.667, "median_bond_angstrom": 1.958}}, "largest_force_left_ev_angstrom": 0.042, "structure_from_learned_potential": {"lattice_angstrom": [[11.405, 0.0, 0.0], [0.0, 11.405, 0.0], [0.0, 0.0, 11.405]], "sites_fractional": [["O", 0.4771, 0.0249, 0.8949], ["O", 0.2556, 0.9393, 0.2191], ["O", 0.1531, 0.5261, 0.5985], ["O", 0.8315, 0.0545, 0.1356], ["Ta", 0.7326, 0.0098, 0.6053], ["Ta", 0.969, 0.9618, 0.0513], ["O", 0.0881, 0.7568, 0.5265], ["Ta", 0.2171, 0.8441, 0.6047], ["O", 0.7208, 0.2483, 0.1468], ["O", 0.8273, 0.9926, 0.7602], ["Ta", 0.1448, 0.2266, 0.1699], ["O", 0.2287, 0.9583, 0.4773], ["O", 0.9636, 0.0821, 0.925], ["O", 0.1584, 0.3611, 0.0607], ["O", 0.5735, 0.3739, 0.7615], ["Ta", 0.2369, 0.5654, 0.7434], ["Ta", 0.5734, 0.8237, 0.2894], ["Ta", 0.3104, 0.0247, 0.3557], ["O", 0.6995, 0.9298, 0.2872], ["Ta", 0.3372, 0.2969, 0.4358], ["O", 0.3516, 0.8342, 0.9252], ["O", 0.6061, 0.7425, 0.4208], ["O", 0.7653, 0.8425, 0.6136], ["La", 0.7775, 0.7752, 0.8267], ["O", 0.9428, 0.7399, 0.7224], ["O", 0.9669, 0.906, 0.2164], ["O", 0.2514, 0.3662, 0.7347], ["O", 0.4157, 0.1614, 0.7055], ["O", 0.8595, 0.1429, 0.6217], ["O", 0.8728, 0.635, 0.5018], ["O", 0.2127, 0.7257, 0.3251], ["O", 0.0762, 0.0975, 0.1171], ["O", 0.3913, 0.5421, 0.7096], ["Ta", 0.8574, 0.2274, 0.4695], ["O", 0.9731, 0.3291, 0.5382], ["O", 0.2138, 0.7284, 0.7576], ["O", 0.2985, 0.1823, 0.1039], ["O", 0.2596, 0.0636, 0.8994], ["O", 0.4034, 0.2961, 0.8996], ["O", 0.8698, 0.8567, 0.9861], ["O", 0.5962, 0.7076, 0.9679], ["Ta", 0.6908, 0.1066, 0.0523], ["Ta", 0.4322, 0.5001, 0.2505], ["La", 0.4787, 0.6148, 0.5295], ["O", 0.2583, 0.532, 0.9074], ["O", 0.5681, 0.9517, 0.5753], ["O", 0.8142, 0.333, 0.3433], ["Ta", 0.1722, 0.6032, 0.4382], ["O", 0.3467, 0.9215, 0.694], ["Ta", 0.177, 0.5251, 0.0452], ["Ta", 0.2158, 0.912, 0.862], ["O", 0.3121, 0.505, 0.4115], ["O", 0.4613, 0.8393, 0.1298], ["O", 0.8869, 0.3611, 0.0064], ["O", 0.4336, 0.3542, 0.5574], ["O", 0.838, 0.3274, 0.7858], ["O", 0.6443, 0.9455, 0.0272], ["O", 0.4461, 0.9271, 0.3455], ["Ta", 0.5141, 0.859, 0.9634], ["Ta", 0.9106, 0.4729, 0.8856], ["O", 0.5291, 0.1499, 0.0712], ["O", 0.1991, 0.2915, 0.5265], ["O", 0.5515, 0.5061, 0.3678], ["La", 0.749, 0.5211, 0.4023], ["O", 0.0026, 0.3083, 0.2143], ["O", 0.4006, 0.3386, 0.2858], ["O", 0.7439, 0.0872, 0.4521], ["O", 0.1234, 0.9272, 0.7204], ["Ta", 0.299, 0.7766, 0.1969], ["O", 0.8074, 0.5404, 0.7668], ["O", 0.9391, 0.128, 0.3589], ["O", 0.657, 0.5443, 0.5996], ["O", 0.4289, 0.68, 0.2685], ["O", 0.6391, 0.1017, 0.7092], ["O", 0.0452, 0.4577, 0.7791], ["O", 0.9035, 0.9028, 0.4482], ["Ta", 0.7135, 0.4189, 0.6904], ["O", 0.2834, 0.5128, 0.1766], ["O", 0.739, 0.3359, 0.5504], ["Ta", 0.0929, 0.3398, 0.6548], ["O", 0.0388, 0.2144, 0.7404], ["Ta", 0.4138, 0.3214, 0.7274], ["O", 0.779, 0.4982, 0.1847], ["O", 0.7454, 0.1601, 0.9128], ["O", 0.7949, 0.5833, 0.9724], ["O", 0.4006, 0.1443, 0.4391], ["O", 0.0224, 0.5548, 0.9894], ["Ta", 0.3908, 0.1549, 0.9758], ["Ta", 0.6702, 0.6008, 0.0798], ["Ta", 0.8468, 0.3468, 0.1705], ["Ta", 0.8605, 0.9855, 0.3146], ["O", 0.6745, 0.7122, 0.1953], ["Ta", 0.4978, 0.0011, 0.7153], ["O", 0.2149, 0.6995, 0.0837], ["O", 0.307, 0.7182, 0.5463], ["O", 0.5387, 0.504, 0.117], ["O", 0.1069, 0.8897, 0.9795], ["O", 0.2195, 0.176, 0.3172], ["Ta", 0.9176, 0.7704, 0.5668], ["O", 0.5731, 0.8626, 0.7966], ["Ta", 0.8811, 0.1471, 0.8009], ["O", 0.0594, 0.5343, 0.3609]]}, "structure_after_r2scan": {"lattice_angstrom": [[11.587, -0.212, -0.229], [-0.212, 10.725, 0.124], [-0.229, 0.124, 11.743]], "sites_fractional": [["O", 0.478, 0.0283, 0.9043], ["O", 0.2766, 0.9323, 0.2215], ["O", 0.134, 0.5225, 0.6056], ["O", 0.8419, 0.0417, 0.1266], ["Ta", 0.7115, 0.0102, 0.6027], ["Ta", 0.9723, 0.9521, 0.0428], ["O", 0.0845, 0.765, 0.5304], ["Ta", 0.218, 0.8543, 0.6143], ["O", 0.7414, 0.2459, 0.1575], ["O", 0.7988, 0.9818, 0.7641], ["Ta", 0.1611, 0.2305, 0.1706], ["O", 0.2611, 0.949, 0.4791], ["O", 0.9519, 0.0795, 0.9237], ["O", 0.1721, 0.3912, 0.0801], ["O", 0.5815, 0.374, 0.7466], ["Ta", 0.2513, 0.5754, 0.7232], ["Ta", 0.5793, 0.8221, 0.2825], ["Ta", 0.3324, 0.024, 0.3558], ["O", 0.7061, 0.937, 0.2772], ["Ta", 0.3105, 0.3079, 0.4396], ["O", 0.3434, 0.8294, 0.9378], ["O", 0.6186, 0.7356, 0.4129], ["O", 0.77, 0.8474, 0.589], ["La", 0.7711, 0.7673, 0.8237], ["O", 0.9413, 0.7664, 0.7227], ["O", 0.9872, 0.896, 0.2031], ["O", 0.25, 0.3756, 0.7315], ["O", 0.4138, 0.1677, 0.7101], ["O", 0.8507, 0.1367, 0.6233], ["O", 0.8677, 0.6053, 0.5435], ["O", 0.2232, 0.7183, 0.3391], ["O", 0.0862, 0.1022, 0.105], ["O", 0.4076, 0.5421, 0.7118], ["Ta", 0.8488, 0.2272, 0.4713], ["O", 0.9798, 0.3177, 0.5387], ["O", 0.2039, 0.742, 0.7618], ["O", 0.3088, 0.1953, 0.1001], ["O", 0.2673, 0.0737, 0.8992], ["O", 0.4111, 0.3178, 0.8946], ["O", 0.8661, 0.837, 0.988], ["O", 0.5915, 0.6952, 0.9775], ["Ta", 0.6945, 0.1071, 0.0598], ["Ta", 0.4504, 0.4963, 0.2305], ["La", 0.4702, 0.6103, 0.5104], ["O", 0.2539, 0.5528, 0.8886], ["O", 0.5536, 0.9369, 0.597], ["O", 0.831, 0.3439, 0.3443], ["Ta", 0.1462, 0.6069, 0.4471], ["O", 0.3493, 0.9209, 0.7063], ["Ta", 0.1835, 0.554, 0.0261], ["Ta", 0.2158, 0.9139, 0.859], ["O", 0.2632, 0.485, 0.4249], ["O", 0.4597, 0.8192, 0.1386], ["O", 0.9006, 0.3585, 0.0153], ["O", 0.4189, 0.3672, 0.5551], ["O", 0.8249, 0.3212, 0.7879], ["O", 0.6333, 0.9378, 0.0496], ["O", 0.4699, 0.933, 0.345], ["Ta", 0.5083, 0.8504, 0.9718], ["Ta", 0.9112, 0.4671, 0.8844], ["O", 0.5384, 0.1673, 0.0689], ["O", 0.1973, 0.2631, 0.5405], ["O", 0.5542, 0.4846, 0.3575], ["La", 0.7554, 0.5461, 0.3873], ["O", 0.0226, 0.3067, 0.2233], ["O", 0.3543, 0.3637, 0.2723], ["O", 0.7165, 0.1011, 0.463], ["O", 0.1328, 0.951, 0.7109], ["Ta", 0.2991, 0.756, 0.2031], ["O", 0.8117, 0.5493, 0.7641], ["O", 0.9215, 0.1088, 0.3698], ["O", 0.6437, 0.5607, 0.596], ["O", 0.4308, 0.6666, 0.2966], ["O", 0.633, 0.1157, 0.709], ["O", 0.0299, 0.4357, 0.7795], ["O", 0.8923, 0.8437, 0.4082], ["Ta", 0.7158, 0.4333, 0.6765], ["O", 0.337, 0.5805, 0.1242], ["O", 0.7478, 0.3506, 0.5424], ["Ta", 0.0898, 0.3285, 0.6624], ["O", 0.0277, 0.196, 0.7433], ["Ta", 0.4175, 0.3396, 0.726], ["O", 0.8067, 0.5111, 0.1825], ["O", 0.7403, 0.1497, 0.9202], ["O", 0.7879, 0.5688, 0.9649], ["O", 0.4094, 0.1653, 0.4217], ["O", 0.0288, 0.5671, 0.964], ["Ta", 0.3985, 0.17, 0.9773], ["Ta", 0.6806, 0.588, 0.0784], ["Ta", 0.8706, 0.3507, 0.1784], ["Ta", 0.8737, 0.9628, 0.2931], ["O", 0.6721, 0.6976, 0.1999], ["Ta", 0.4994, 0.0089, 0.7328], ["O", 0.1707, 0.7099, 0.1078], ["O", 0.2921, 0.6939, 0.5801], ["O", 0.5612, 0.47, 0.1139], ["O", 0.1014, 0.8876, 0.961], ["O", 0.218, 0.1669, 0.318], ["Ta", 0.9152, 0.7639, 0.5689], ["O", 0.5689, 0.8593, 0.8158], ["Ta", 0.8666, 0.1418, 0.7993], ["O", 0.02, 0.558, 0.3712]]}, "run_times": ["r²SCAN and HSE06 on the channel in our DFT code, 2 runs (3 to 12 atoms): 8 to 30 s each on 16 vCPUs (AMD EPYC, Intel Xeon).", "melt, quench and vibrations of the glass with PET-MAD, 6 runs (102 atoms): 1,970 to 2,643 s each on 4 vCPUs (AMD EPYC).", "r²SCAN relaxation of the glass in our DFT code, 6 runs (102 atoms): 142 to 890 s each on 16 vCPUs (AMD EPYC, Intel Xeon).", "levels of the glass in our DFT code, once with HSE06 and twice with dielectric-dependent PBE0, 6 runs (102 atoms): 246 to 553 s each on 16 vCPUs (AMD EPYC).", "melt and quench of the film with PET-MAD, 16 runs (114 atoms): 677 to 2,527 s each on 4 vCPUs (AMD EPYC, Intel Xeon).", "relaxation of the sheet on the film with PET-MAD and D3, 16 runs (150 atoms): 354 to 750 s each on 4 vCPUs (AMD EPYC).", "r²SCAN+rVV10 relaxation of the stack in our DFT code, 16 runs (150 atoms): 63 to 152 s each on 16 vCPUs (AMD EPYC, Intel Xeon)."]}